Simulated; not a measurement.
{"material": "monolayer PdSe₂ on CoSi₂(110)", "family": "contacts to monolayer semiconductors", "design": {"channel": "PdSe2", "contact": "CoSi2", "face": "(110)"}, "method": "r²SCAN+rVV10 with PAW at 420 eV and 0.1 eV of Gaussian smearing relaxes one sheet on a slab at least 6.5 Å thick, from a structure that the learned potential PET-MAD has chosen and relaxed. A metal's values are the mean of two thicknesses. The free sheet's band edges are HSE06's, with spin–orbit shifts from r²SCAN in VASP.", "check_against_measurements": {"summary": "Against published spectra of 18 monolayers on clean conductors (such as those of Bruix et al.), hole barriers were 0.20 eV off (root mean square, and 0.64 at worst), and the change from one channel to another 0.13 eV off, while three monolayer transistors' electron barriers (Xing et al. and Liu et al.) were 0.16 to 0.63 eV under the calculated ones. The change from one contact to another is much less sure: in those spectra it was 0.23 eV off, no better than predicting no change (0.20), and in devices, mostly of thicker flakes that were calculated as one sheet, it was 0.34 eV off against 0.42, a gain that rests on one laboratory's series, with only 5 of 14 large calculated changes measured at half their size or more. One more measured contact gave no result, as its relaxation didn't settle. A later comparison, with one spectrum each of MoSSe, WSSe, PtTe₂, phosphorene, arsenene and PbI₂ (such as that of Sakano et al.), was worse: their hole barriers were 0.38 eV off (0.73 for phosphorene), and a change of channel 0.41 eV, against 0.73 for predicting none. Beyond those, only the dichalcogenides of Mo and W, PtSe₂, InSe and GaSe were compared. The other properties, the metallic compounds and most of the other contacts weren't.", "properties": {"electron barrier": {"bar": "missed, with an error of 0.23 eV in a change of contact in spectra, against 0.20 for predicting no change, though it met the bar in devices and, over all the spectra, for a change of channel", "least_change_taken_as_resolved": "0.45 eV"}, "hole barrier": {"bar": "missed, with an error of 0.23 eV in a change of contact in spectra, against 0.20 for predicting no change, though it met the bar in devices and, over all the spectra, for a change of channel", "least_change_taken_as_resolved": "0.45 eV"}}, "failed": {"a barrier's change between two contacts, against spectra": "an error in a change of 0.23 eV, against a bar of 0.40 and 0.20 for predicting no change, though it beat that against devices"}}, "no_result": "The atoms were still rearranging after 31 steps of relaxation.", "run_times": ["starting structure from the learned potential PET-MAD, 2 runs (186 to 216 atoms): 254 to 410 s each on 16 vCPUs (AMD EPYC).", "r²SCAN+rVV10 relaxation in our DFT code, 6 runs (186 to 216 atoms): 4,378 to 5,851 s each on 60 vCPUs (AMD EPYC, Intel Xeon).", "r²SCAN+rVV10 single point in our DFT code (186 atoms): 230 s on 60 vCPUs (AMD EPYC).", "r²SCAN+rVV10 single points on the whole and its two parts in our DFT code (186 atoms): 429 s on 60 vCPUs (AMD EPYC)."]}